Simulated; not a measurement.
{"material": "ScPd₂Ga on GaAs(001)", "family": "metallic compounds on III–V and II–VI semiconductors", "design": {"semiconductor": "GaAs", "face": "(001)", "contact": "ScPd2Ga"}, "name": "ScPd₂Ga on GaAs(001)", "semiconductor": "GaAs", "semiconductor_face": "(001)", "contact": "ScPd2Ga", "contact_structure": "relaxed from COD 1523491", "contact_space_group": "Fm-3m", "spin": "none, so any magnetic order is left out", "terminating_element": null, "segregated_element": null, "method": "Periodic cells of alternating semiconductor and contact, each with two interfaces and its own orientation of the contact, which takes the strain. The learned potential PET-MAD chose each cell's endings and arrangement. Our DFT code then relaxed all but the semiconductor's middle in r²SCAN (PAW, 480 eV). A barrier joins r²SCAN's Fermi level to the bulk's HSE06 band edges through the electrostatic potential in that middle, with spin–orbit coupling in the valence edge. It and the interface energy are means of the cell's two interfaces. The interface energy is against the bulk semiconductor and the strained contact, whose strain energy is the learned potential's, at the chemical potentials given, which are in the middle of any range that is left free, and against the pure element for any added atoms. That with no reservoir has each cell at the potentials that favour it least, of those that the two crystals allow. A relaxation has settled once its forces are under 0.12 eV/Å and the next step promises under 0.03 eV, or once they are under 0.35 eV/Å and two steps have gained under 0.03 eV.", "check_against_measurements": {"summary": "This method failed its comparison with measurements on such contacts. Against 47 published barriers of cleanly laid contacts on III–V crystals, nearly all pure metals and two on an antimony-covered face, it was 0.30 eV off (root mean square), and 0.19 eV too low on average. The difference between two contacts on one crystal was 0.22 eV off, which is worse than the 0.17 eV of predicting none, though the difference between two semiconductors under one metal did beat that. These compounds, the ordered alloys and interface energies are unchecked. So these values are this method's, and aren't known to be a real contact's.", "properties": {}}, "notes": ["with one cell, the barrier is that of the arrangement found, and another search could give a different one", "arsenic's chemical potential is against its layers as r²SCAN relaxed them, which lie much further apart than in grey arsenic", "every interface is clean and at 0 K; the search lets the outer 3 to 4 Å of each crystal mix, which for a reactive metal can take up most or all of the contact, as that may be only 11 Å thick", "the search is short and can miss the lowest arrangement, and the barriers have no image lowering or band bending", "the k-mesh is shifted to leave out the zone's centre, so states at a band's very edge aren't sampled; a negative barrier means that the Fermi level lies in the band, and its size is rough", "VASP supplied the band edges' small steps from the k-mesh to the true extrema, and the spin–orbit shift"], "electron_barrier_eV": 0.67, "hole_barrier_eV": 0.55, "hse06_band_gap_eV": 1.23, "interface_energy_J_per_m2": 0.73, "interface_energy_with_no_reservoir_J_per_m2": 1.49, "values_are": "means over the cells", "cells_without_a_result": 0, "barrier_standard_error_eV": 0.14, "barrier_standard_error_is": "from the 0.14 eV by which such a contact's cells usually scatter", "chemical_potentials_against_the_elements_eV": {"Ga": -0.45, "As": -0.45, "Sc": -1.57, "Pd": -0.79}, "cells": [{"contact_face": "(100)", "contact_strains_percent": [0.1, 0.1], "area_angstrom2": 80.4, "formula": "As45Ga62Pd32Sc20", "electron_barrier_eV": 0.67, "hole_barrier_eV": 0.55, "interface_energy_J_per_m2": 0.73, "k_mesh": [4, 4, 1], "largest_force_eV_per_angstrom": 0.073, "relaxation_settled": true, "thickest_mixed_layer_angstrom": 0.0, "contact_atoms": 72, "contact_atoms_over_3.6_angstrom_from_the_semiconductors": 53, "structure_from_the_learned_potential": {"lattice_angstrom": [[4.01, 8.019, 0.0], [-8.019, 4.01, 0.0], [1.567, 0.57, 39.764]], "species": ["Ga", "Ga", "Ga", "Sc", "Sc", "Sc", "Ga", "Sc", "Pd", "Pd", "Pd", "Pd", "Pd", "Pd", "Pd", "Pd", "Sc", "Ga", "Ga", "Ga", "Ga", "Sc", "Sc", "Sc", "As", "Ga", "As", "As", "As", "As", "Ga", "Ga", "Ga", "Ga", "Ga", "As", "As", "As", "As", "As", "Ga", "Ga", "Ga", "Ga", "Ga", "As", "As", "As", "As", "As", "Ga", "Ga", "Ga", "Ga", "Ga", "As", "As", "As", "As", "As", "Ga", "Ga", "Ga", "Ga", "Ga", "As", "As", "As", "As", "As", "Ga", "Ga", "Ga", "Ga", "Ga", "As", "As", "As", "As", "As", "Ga", "Ga", "Ga", "Ga", "Ga", "As", "As", "As", "As", "As", "Ga", "Ga", "Ga", "Ga", "Ga", "As", "As", "As", "As", "As", "Ga", "Ga", "Ga", "Ga", "Ga", "As", "As", "As", "As", "As", "Ga", "Sc", "Sc", "Sc", "Ga", "Ga", "Ga", "Ga", "Sc", "Pd", "Pd", "Pd", "Pd", "Pd", "Pd", "Pd", "Pd", "Sc", "Sc", "Sc", "Sc", "Ga", "Ga", "Ga", "Ga", "Pd", "Pd", "Pd", "Pd", "Pd", "Pd", "Pd", "Pd", "Sc", "Sc", "Sc", "Sc", "Ga", "Ga", "Ga", "Ga", "Pd", "Pd", "Pd", "Pd", "Pd", "Pd", "Pd", "Pd"], "cartesian_positions_angstrom": [[-3.593, 10.657, -16.712], [0.391, 8.562, -16.691], [-5.702, 6.643, -16.674], [-0.66, 1.568, -16.685], [1.443, 5.525, -16.645], [-4.558, 3.711, -16.629], [-1.728, 4.628, -16.564], [-2.807, 7.598, -16.568], [-0.635, 6.599, -15.189], [-1.43, 9.58, -15.143], [-6.671, 4.632, -15.136], [0.255, 3.584, -15.062], [2.211, 7.609, -15.038], [-2.599, 2.609, -15.022], [-4.926, 8.065, -14.687], [-3.335, 5.435, -14.414], [-3.662, 10.466, -13.764], [-2.452, 7.686, -13.723], [1.283, 5.587, -13.719], [-0.701, 1.436, -13.714], [-4.73, 3.5, -13.64], [0.354, 8.561, -13.201], [-6.027, 6.296, -13.028], [-1.328, 4.396, -12.926], [-4.215, 8.173, -12.123], [-3.918, 5.097, -11.601], [0.155, 6.347, -11.508], [-0.158, 2.284, -11.405], [-4.046, 2.432, -11.284], [-4.024, 10.395, -11.153], [-2.002, 5.866, -10.128], [-5.935, 5.878, -10.079], [1.941, 6.065, -9.852], [-2.045, 2.056, -9.837], [-1.98, 10.077, -9.824], [-2.0, 7.923, -8.653], [-5.998, 7.945, -8.62], [-1.943, 4.049, -8.45], [1.965, 8.052, -8.449], [-6.048, 4.046, -8.432], [-3.998, 7.995, -7.174], [-0.063, 8.007, -7.1], [0.07, 3.986, -7.09], [-3.995, 4.04, -7.067], [3.982, 8.027, -7.034], [-4.027, 2.002, -5.687], [-4.005, 6.041, -5.672], [-4.01, 9.986, -5.698], [0.002, 2.01, -5.647], [0.012, 6.004, -5.682], [2.005, 6.015, -4.253], [-2.005, 2.005, -4.253], [-2.005, 6.015, -4.253], [-2.005, 10.024, -4.253], [-6.015, 6.015, -4.253], [2.005, 8.019, -2.835], [-2.005, 4.01, -2.835], [-2.005, 8.019, -2.835], [-6.015, 4.01, -2.835], [2.005, 4.01, -2.835], [-4.01, 8.019, -1.418], [4.01, 8.019, -1.418], [0.0, 4.01, -1.418], [0.0, 8.019, -1.418], [-4.01, 4.01, -1.418], [-4.01, 10.024, 0.0], [0.0, 2.005, 0.0], [0.0, 6.015, 0.0], [-4.01, 2.005, 0.0], [-4.01, 6.015, 0.0], [-2.005, 6.015, 1.418], [-2.005, 10.024, 1.418], [-6.015, 6.015, 1.418], [2.005, 6.015, 1.418], [-2.005, 2.005, 1.418], [-2.005, 8.019, 2.835], [-6.015, 4.01, 2.835], [2.005, 4.01, 2.835], [2.005, 8.019, 2.835], [-2.005, 4.01, 2.835], [0.0, 4.01, 4.253], [0.0, 8.019, 4.253], [-4.01, 4.01, 4.253], [-4.01, 8.019, 4.253], [0.0, 0.0, 4.253], [-0.007, 6.022, 5.678], [-4.004, 2.004, 5.676], [-4.002, 6.011, 5.679], [-4.022, 10.023, 5.674], [0.002, 2.001, 5.671], [-2.011, 10.018, 7.077], [-6.011, 6.011, 7.085], [1.993, 6.048, 7.099], [-1.996, 1.999, 7.097], [-2.005, 6.012, 7.112], [1.978, 4.025, 8.478], [-6.037, 3.99, 8.496], [-1.977, 3.99, 8.523], [-1.972, 8.033, 8.527], [1.99, 8.042, 8.556], [-4.028, 8.029, 9.842], [-4.012, 3.898, 9.87], [0.028, 3.994, 9.969], [0.002, 0.052, 9.967], [-0.01, 8.053, 10.029], [-4.223, 5.96, 11.225], [0.22, 5.973, 11.4], [-0.017, 2.027, 11.455], [-3.969, 10.09, 11.443], [-0.077, 10.043, 11.495], [-2.037, 5.958, 12.315], [-3.972, 7.892, 12.946], [-2.031, 1.531, 13.143], [-6.027, 3.035, 13.191], [0.955, 2.249, 13.774], [2.871, 6.343, 13.756], [-1.111, 8.226, 13.775], [-2.854, 4.229, 13.975], [0.032, 5.28, 14.041], [-2.729, 6.574, 14.97], [1.133, 7.751, 14.909], [-5.596, 8.0, 14.943], [-5.163, 5.012, 15.02], [0.03, 0.192, 15.142], [-3.008, 9.424, 15.23], [-4.126, 2.295, 15.254], [-1.156, 2.91, 15.352], [2.797, 6.194, 16.699], [-1.051, 8.105, 16.703], [1.03, 2.229, 16.74], [-3.068, 4.306, 16.832], [-6.053, 3.279, 16.789], [-0.173, 5.114, 16.913], [-4.106, 7.307, 16.957], [-2.087, 1.109, 16.918], [0.855, 7.128, 18.444], [-3.037, 9.325, 18.314], [-1.074, 3.047, 18.396], [-5.043, 5.283, 18.457], [-0.028, 0.146, 18.351], [-4.082, 2.171, 18.34], [1.848, 4.23, 18.44], [-2.146, 6.311, 18.456], [-4.14, 7.336, 19.998], [-0.185, 5.155, 19.99], [-6.018, 3.252, 19.94], [-2.106, 1.106, 19.97], [0.918, 2.152, 19.97], [-3.069, 4.164, 19.959], [2.908, 6.202, 19.948], [-1.065, 8.254, 19.952], [1.792, 4.203, 21.556], [-2.144, 6.291, 21.484], [-0.091, 0.107, 21.535], [-4.034, 2.153, 21.613], [-2.988, 9.321, 21.434], [0.835, 7.13, 21.576], [-4.998, 5.24, 21.54], [-1.115, 3.104, 21.516]]}, "structure_relaxed_in_r2scan": {"lattice_angstrom": [[4.01, 8.019, 0.0], [-8.019, 4.01, 0.0], [1.584, 0.588, 39.748]], "species": ["Ga", "Ga", "Ga", "Sc", "Sc", "Sc", "Ga", "Sc", "Pd", "Pd", "Pd", "Pd", "Pd", "Pd", "Pd", "Pd", "Sc", "Ga", "Ga", "Ga", "Ga", "Sc", "Sc", "Sc", "As", "Ga", "As", "As", "As", "As", "Ga", "Ga", "Ga", "Ga", "Ga", "As", "As", "As", "As", "As", "Ga", "Ga", "Ga", "Ga", "Ga", "As", "As", "As", "As", "As", "Ga", "Ga", "Ga", "Ga", "Ga", "As", "As", "As", "As", "As", "Ga", "Ga", "Ga", "Ga", "Ga", "As", "As", "As", "As", "As", "Ga", "Ga", "Ga", "Ga", "Ga", "As", "As", "As", "As", "As", "Ga", "Ga", "Ga", "Ga", "Ga", "As", "As", "As", "As", "As", "Ga", "Ga", "Ga", "Ga", "Ga", "As", "As", "As", "As", "As", "Ga", "Ga", "Ga", "Ga", "Ga", "As", "As", "As", "As", "As", "Ga", "Sc", "Sc", "Sc", "Ga", "Ga", "Ga", "Ga", "Sc", "Pd", "Pd", "Pd", "Pd", "Pd", "Pd", "Pd", "Pd", "Sc", "Sc", "Sc", "Sc", "Ga", "Ga", "Ga", "Ga", "Pd", "Pd", "Pd", "Pd", "Pd", "Pd", "Pd", "Pd", "Sc", "Sc", "Sc", "Sc", "Ga", "Ga", "Ga", "Ga", "Pd", "Pd", "Pd", "Pd", "Pd", "Pd", "Pd", "Pd"], "cartesian_positions_angstrom": [[-3.565, 10.642, -16.732], [0.378, 8.532, -16.677], [-5.708, 6.65, -16.64], [-0.674, 1.552, -16.657], [1.455, 5.545, -16.647], [-4.538, 3.733, -16.655], [-1.712, 4.61, -16.501], [-2.821, 7.603, -16.556], [-0.658, 6.61, -15.176], [-1.456, 9.632, -15.168], [-6.672, 4.556, -15.128], [0.282, 3.57, -15.052], [2.152, 7.643, -14.977], [-2.605, 2.6, -15.026], [-4.918, 8.072, -14.682], [-3.336, 5.434, -14.375], [-3.704, 10.477, -13.769], [-2.447, 7.699, -13.724], [1.26, 5.6, -13.72], [-0.691, 1.455, -13.715], [-4.707, 3.496, -13.656], [0.309, 8.561, -13.168], [-6.007, 6.309, -13.047], [-1.301, 4.392, -12.918], [-4.177, 8.197, -12.12], [-3.924, 5.091, -11.577], [0.16, 6.348, -11.494], [-0.152, 2.306, -11.407], [-4.044, 2.444, -11.264], [-4.015, 10.41, -11.134], [-1.994, 5.873, -10.12], [-5.932, 5.888, -10.079], [1.946, 6.057, -9.848], [-2.036, 2.045, -9.837], [-1.986, 10.07, -9.817], [-2.0, 7.923, -8.635], [-5.998, 7.943, -8.604], [-1.94, 4.042, -8.443], [1.972, 8.049, -8.44], [-6.042, 4.049, -8.424], [-3.997, 7.997, -7.168], [-0.058, 8.008, -7.096], [0.07, 3.986, -7.085], [-3.991, 4.039, -7.07], [3.986, 8.03, -7.033], [-4.024, 2.005, -5.68], [-4.005, 6.039, -5.669], [-4.012, 9.991, -5.691], [0.004, 2.011, -5.641], [0.009, 6.005, -5.674], [2.005, 6.015, -4.253], [-2.005, 2.005, -4.253], [-2.005, 6.015, -4.253], [-2.005, 10.024, -4.253], [-6.015, 6.015, -4.253], [2.005, 8.019, -2.835], [-2.005, 4.01, -2.835], [-2.005, 8.019, -2.835], [-6.015, 4.01, -2.835], [2.005, 4.01, -2.835], [-4.01, 8.019, -1.418], [4.01, 8.019, -1.418], [0.0, 4.01, -1.418], [0.0, 8.019, -1.418], [-4.01, 4.01, -1.418], [-4.01, 10.024, 0.0], [0.0, 2.005, 0.0], [0.0, 6.015, 0.0], [-4.01, 2.005, 0.0], [-4.01, 6.015, 0.0], [-2.005, 6.015, 1.418], [-2.005, 10.024, 1.418], [-6.015, 6.015, 1.418], [2.005, 6.015, 1.418], [-2.005, 2.005, 1.418], [-2.005, 8.019, 2.835], [-6.015, 4.01, 2.835], [2.005, 4.01, 2.835], [2.005, 8.019, 2.835], [-2.005, 4.01, 2.835], [0.0, 4.01, 4.253], [0.0, 8.019, 4.253], [-4.01, 4.01, 4.253], [-4.01, 8.019, 4.253], [0.0, 0.0, 4.253], [-0.007, 6.022, 5.676], [-4.006, 2.004, 5.668], [-4.006, 6.011, 5.673], [-4.021, 10.024, 5.671], [-0.001, 2.003, 5.668], [-2.011, 10.017, 7.074], [-6.013, 6.011, 7.085], [1.994, 6.044, 7.102], [-2.0, 1.994, 7.094], [-2.009, 6.011, 7.109], [1.974, 4.021, 8.477], [-6.039, 3.992, 8.492], [-1.972, 3.988, 8.509], [-1.985, 8.031, 8.516], [1.99, 8.038, 8.553], [-4.03, 8.037, 9.847], [-4.006, 3.9, 9.859], [0.016, 3.987, 9.976], [0.002, 0.043, 9.971], [-0.018, 8.042, 10.016], [-4.212, 5.965, 11.221], [0.215, 5.97, 11.379], [-0.006, 2.007, 11.448], [-3.992, 10.075, 11.442], [-0.104, 10.042, 11.463], [-2.027, 5.956, 12.315], [-3.987, 7.88, 12.953], [-2.058, 1.574, 13.108], [-6.044, 2.992, 13.18], [0.923, 2.226, 13.788], [2.891, 6.334, 13.791], [-1.116, 8.202, 13.803], [-2.848, 4.226, 13.97], [0.079, 5.308, 14.046], [-2.71, 6.535, 14.976], [1.143, 7.774, 14.868], [-5.631, 7.99, 14.921], [-5.168, 5.001, 14.966], [0.015, 0.194, 15.152], [-3.028, 9.396, 15.244], [-4.1, 2.296, 15.229], [-1.123, 2.954, 15.389], [2.794, 6.196, 16.698], [-1.052, 8.124, 16.696], [1.05, 2.202, 16.726], [-3.131, 4.297, 16.824], [-6.045, 3.263, 16.746], [-0.229, 5.1, 16.918], [-4.076, 7.358, 16.926], [-2.057, 1.101, 16.889], [0.812, 7.078, 18.417], [-3.025, 9.364, 18.314], [-1.093, 3.067, 18.415], [-5.009, 5.4, 18.479], [-0.014, 0.149, 18.34], [-3.994, 2.094, 18.361], [1.786, 4.233, 18.424], [-2.137, 6.264, 18.441], [-4.12, 7.412, 19.969], [-0.2, 5.156, 20.065], [-5.942, 3.279, 19.868], [-2.086, 1.034, 19.969], [0.914, 2.181, 19.957], [-3.054, 4.181, 19.97], [2.891, 6.206, 19.946], [-1.059, 8.243, 19.944], [1.825, 4.188, 21.57], [-2.211, 6.367, 21.469], [0.021, 0.124, 21.495], [-3.985, 2.185, 21.559], [-2.949, 9.402, 21.389], [0.815, 7.112, 21.613], [-5.015, 5.31, 21.527], [-1.115, 3.032, 21.517]]}}], "notes_on_the_results": {"notes": ["the search could add or remove atoms at the chemical potentials given, as if from a reservoir, and the interface energy includes what that gained; had the two crystals been their only source, with pure elements left over, the same cells would give 1.49 J/m², or less if those elements reacted in turn", "the calculated gap is 0.2 to 0.4 eV narrower than the measured one"]}, "run_times": ["structure search with the learned potential PET-MAD (159 atoms): 701 s on 16 vCPUs (AMD EPYC).", "r²SCAN relaxation in our DFT code (159 atoms): 408 s on 16 vCPUs (AMD EPYC).", "r²SCAN single point in our DFT code (159 atoms): 825 s on 60 vCPUs (Intel Xeon)."]}